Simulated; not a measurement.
{"property": "capture of carriers at a defect's level", "host": "bixbyite In₂O₃", "formula": "In2O3", "space_group": "Ia-3", "defect": "C on a site of O next to W on a site of In", "symbol": "C_O–W_In", "level": "(+3/+2)", "lies_on": "site 2 of In's 2 kinds (6 O at a mean 2.19 Å in the crystal)", "method": "Every value is calculated by DFT, and not measured, in our plane-wave PAW DFT code. Each is under its method's name: the screened hybrid HSE06; DD-r²SCAN, which is r²SCAN with a share of 1/ε∞ = 0.232 of unscreened exact exchange; the middle-range hybrid HISS; or plain r²SCAN, whose gap is too narrow. The cell has 160 sites, on r²SCAN's lattice, with one mean-value k-point and smooth cutoffs centred on 510 eV (HSE06 and HISS) and 540 eV (DD-r²SCAN and r²SCAN). Each charge's start came from a search of many sites, shapes and spins in r²SCAN and HSE06, on an earlier build. HSE06 relaxed those starts. To find two states that a downhill path joins, one charge's structure is then given the other charge and relaxed. Each method relaxed both states at those spins, and followed each along the line through the minima, with closed shells kept unpolarised. Lower electronic states were searched for at both minima's structures, and not at the other points. The points take a looser SCF tolerance than the default, which moved a test's energy by under 0.2 meV. Where the carrier leaves its orbital on the defect, the difference of the two curves is extended as a straight line. Levels have Kumagai and Oba's correction (Phys. Rev. B 89, 195205), and count from that method's own band edges. The ions beyond the cell are added, as a second vibration that a point charge displaces, to the relaxation energies, Huang–Rhys factors, light, barriers and cross-sections. Cross-sections follow Alkauskas, Yan and Van de Walle (Phys. Rev. B 90, 075202), on each method's anharmonic curves. All take HSE06's electron–phonon coupling with the bands within 26 meV of the edge, uncorrected for the cell's charge, and a point charge's Sommerfeld factor at HSE06's harmonic mean mass. That analysis is by our own code. There is no spin–orbit coupling, dispersion term, vibrational entropy or narrowing of the gap by vibrations.", "lab_check": {"result": "This kind missed most of the marks that were set before it was compared with measurements. Only its levels passed. The figures are HSE06's, mostly for Si, Ge and GaN, and no gate oxide or silicon nitride was checked.", "levels": "Passed in HSE06 and DD-r²SCAN, and missed in the other two. 55 of 57 were found, and missed by 0.13 eV on average (10% of the gap), and by up to 0.67. DD-r²SCAN's missed by 0.13, HISS's by 0.18 and r²SCAN's by 0.28. Differences within a host missed by 0.14 eV, which is 90% of their mean size, though those over 0.2 eV had the right sign in 93% of pairs. The only three in oxides (Ga₂O₃ and ZnO) were all about 0.4 eV too shallow (34 to 71% of their depth). HSE06's gaps of GaN and AlN are 8% too narrow, and the other hybrids' 5 to 16% too wide. Oxides' gaps may be further off.", "relaxation_energies": "Missed. 20 were too large by 0.17 eV on average (53% of the measured mean), as an offset and not a factor, and the other hybrids' were larger still. In GaN about 0.07 eV of that comes from how the measured ones are defined. Changes within a host were good to 28%, and those over 0.1 eV had the right sign in 96% of pairs. Ten phonon energies were 37% too low, largely as they leave out the ions beyond the cell.", "light": "Missed. All 16 energies were too low, by 0.45 eV on average (17%; DD-r²SCAN's missed by 12% and HISS's by 11%) and by up to 1.3 in ZnO, though changes over 0.2 eV within a host all had the right sign. Ten widths in GaN were within 11% on average, but their order was unreliable.", "cross_sections": "Missed badly. 30 of 44 got a value. The 16 that release under three times their relaxation energy were off by a median factor of 10, and by up to 10⁵. The other 14 were off by a median factor of about 6,000, and by up to 10¹⁰ or more, nearly all too low, as were all 7 at attractive centres.", "barriers": "Missed. The cross-sections' own had a value for only 11, which missed by 0.02 eV on average, or as much as their size. Of the 16 classical barriers on the curves, 8 were under 0.1 eV, and the rest were 0.12 to 2.3 eV. So a high barrier or a small cross-section here doesn't show that the real capture is slow."}, "known_error": "A random sample, of 69 levels of 25 defects, was repeated in HSE06 in a cell about twice as large, at one k-point. In gaps over 2 eV the levels moved by 0.3% of the gap on average, the relaxation energies by 1.5% of their mean and the barriers by 5% of theirs. In narrower gaps those were 1.3%, 7% and 27%, the last mostly in a few cases. Cross-sections typically moved under twofold, but at worst by over 10⁵ (in Ge). By the later, fuller set of those repeats, about one in nine distances between the minima, and one in seven Huang–Rhys factors, moved by 10% or more. Searching 26 crossings in all coordinates changed their barriers by about 20% of their mean, and lowered 5 by over 0.1 eV. In a small cell, VASP's HSE06 repeated 172 sums of the two relaxation energies to 0.3% of their mean in the wider gaps, and to 0.5% in the narrower. In one more it ended in another electronic state, and was 55% higher. A barrier that rests on an extended curve is rough. Searching 61 defects again, with three times the random moves, found a lower state at 7 of their 183 stable charges (4%).", "definitions": "Q is the mass-weighted distance along the straight line from the higher charge's minimum (x = 0) to the lower's (x = 1). A charge's relaxation energy is its energy at the other's structure above its own minimum. Its phonon energy is from the cell's curvature along Q about that minimum, and its Huang–Rhys factor counts the phonons in its relaxation. A barrier on the curves is the least classical energy at which the two states meet, with the carrier at its band's edge. Tunnelling or a crossing off the line can make a real activation energy far lower, and a repulsive centre's field adds to it. Marcus's is (released − λ)²/4λ, for the mean relaxation energy λ, where the two are within twofold. A capture is inverted if it releases more than the final charge's relaxation energy. Light's energies are vertical ones, between the level and that band's edge. They're given where they lie in the gap and both charges keep the carrier on the defect, and don't show that it glows. A width is at half height, for a Gaussian. It takes one vibration along the line for all those in the cell, and so is narrower than they would give wherever soft and stiff ones both take part. A cross-section is for direct capture by many phonons alone, into one final structure, and is the coefficient over √(3kT/m), with the density-of-states mass. It leaves out capture through excited or hydrogen-like states, other vibrations, Auger capture and light, so a real one can be far larger. The carrier is taken to be in its band, though many oxides trap holes by themselves. A host's atom between the sites, with an empty site beside it, has sometimes just swung aside by about 1 Å, with its bonds whole. A small v is a vacancy.", "notes_with_values_in_HSE06_unless_they_name_another_method": ["In this host HSE06 traps a hole with no defect, about 0.12 eV from its band's edge. So a defect binds one only by as much as its level is deeper than that.", "Some of these results are doubtful; see the notes after them."], "band_gap_eV": {"HSE06": 2.6, "DD-r²SCAN": 3.52, "HISS": 3.55, "r²SCAN": 1.67}, "level_above_valence_band_eV": {"HSE06": 1.37, "DD-r²SCAN": 1.72, "HISS": 1.88, "r²SCAN": 0.41}, "distance_between_the_minima_u½Å": {"HSE06": 5.37, "DD-r²SCAN": 5.37, "HISS": 5.68, "r²SCAN": 5.09}, "longest_move_of_an_atom_Å": {"HSE06": 0.55, "DD-r²SCAN": 0.58, "HISS": 0.59, "r²SCAN": 0.51}, "part_of_each_relaxation_energy_from_ions_beyond_the_cell_eV": 0.22, "states": [{"charge": 3, "net_spin_μB": 0, "structure_in_HSE06": "One W lies 0.31 Å from a 6-fold site of In, with 5 O at 1.82 to 2.14 Å and 1 C at 1.88 Å. One C lies 0.79 Å from a 4-fold site of O, with 1 O at 1.56 Å, 1 W at 1.88 Å and 2 In at 2.40 to 2.42 Å. Those two atoms are 1.88 Å apart.", "relaxation_energy_eV": {"HSE06": 1.45, "DD-r²SCAN": 1.49, "HISS": 1.64, "r²SCAN": 1.02}, "phonon_energy_meV": {"HSE06": 38, "DD-r²SCAN": 38, "HISS": 41, "r²SCAN": 30}, "Huang_Rhys_factor": {"HSE06": 36.0, "DD-r²SCAN": 37.0, "HISS": 38.0, "r²SCAN": 29.0}}, {"charge": 2, "net_spin_μB": 1, "structure_in_HSE06": "One W lies on a 6-fold site of In, with 5 O at 1.85 to 2.17 Å and 1 C at 1.94 Å. One C lies 0.37 Å from a 4-fold site of O, with 1 W at 1.94 Å, 3 In at 2.26 to 2.46 Å and 3 O at 2.53 to 2.86 Å. Those two atoms are 1.94 Å apart.", "relaxation_is_a_rough_one_from_an_extended_curve_in": "HSE06, DD-r²SCAN, HISS and r²SCAN", "relaxation_energy_eV": {"HSE06": 2.59, "DD-r²SCAN": 2.88, "HISS": 3.03, "r²SCAN": 2.31}, "phonon_energy_meV": {"HSE06": 32, "DD-r²SCAN": 33, "HISS": 35, "r²SCAN": 31}, "Huang_Rhys_factor": {"HSE06": 77.0, "DD-r²SCAN": 83.0, "HISS": 84.0, "r²SCAN": 71.0}}], "electron_capture": {"reaction": "C_O–W_In(+3) + e⁻ → C_O–W_In(+2)", "centre": "attractive", "energy_released_eV": {"HSE06": 1.23, "DD-r²SCAN": 1.8, "HISS": 1.66, "r²SCAN": 1.26}, "barrier_rests_on_an_extended_curve_in": "HSE06, DD-r²SCAN, HISS and r²SCAN", "Marcus's_barrier_eV": {"HSE06": 0.08, "DD-r²SCAN": 0.02, "HISS": 0.05}, "absorbed_light_that_frees_the_carrier_eV": {"DD-r²SCAN": 3.29, "HISS": 3.3}, "doubts_on_the_cross_section": "An attractive centre often captures much faster through its hydrogen-like states.", "direct_multiphonon_cross_section_at_300_K_cm²": {"HSE06": 1.6e-18, "DD-r²SCAN": 8.7e-17, "HISS": 2.4e-18, "r²SCAN": 7.6e-17}, "its_range_among_the_hybrids_in_decades": 1.7, "in_HSE06": {"coupling_eV_per_u½Å": 0.0059, "coupling_taken_at": "C_O–W_In(+2)", "Sommerfeld_factor_at_300_K": 22.0, "coefficient_at_300_K_cm³_per_s": 4e-11, "cross_section_cm²": {"150 K": 4.6e-21, "450 K": 1.5e-17}, "its_activation_energy_near_300_K_eV": 0.17}}, "hole_capture": {"reaction": "C_O–W_In(+2) + h⁺ → C_O–W_In(+3)", "centre": "repulsive", "energy_released_eV": {"HSE06": 1.37, "DD-r²SCAN": 1.72, "HISS": 1.88, "r²SCAN": 0.41}, "barrier_on_the_curves_eV": {"HSE06": 0.0, "DD-r²SCAN": 0.03, "HISS": 0.03}, "Marcus's_barrier_eV": {"HSE06": 0.05, "DD-r²SCAN": 0.03, "HISS": 0.02}, "emitted_light_eV": {"DD-r²SCAN": 0.23, "HISS": 0.25}, "no_cross_section": "No usable electron–phonon coupling was obtained."}, "agreement_between_methods": {"the_level_lies": {"in the gap's upper half": "HSE06 and HISS", "in the gap's lower half": "DD-r²SCAN and r²SCAN"}, "the_lower_barrier_on_the_curves_is": {"the hole's": "HSE06, DD-r²SCAN and HISS", "the electron's": "r²SCAN"}, "the_electron's_capture_is": {"not inverted": "HSE06, DD-r²SCAN, HISS and r²SCAN"}, "the_hole's_capture_is": {"not inverted": "HSE06 and r²SCAN", "inverted": "DD-r²SCAN and HISS"}, "range_of_λ_among_the_hybrids_as_percent_of_its_mean": 14}, "atoms_in_HSE06": {"orbital_that_takes_the_carrier": "By Löwdin's projections at x = 0.4 and one k-point, which can make like atoms differ, it has 27% on C1 (mostly p), 20% on W1 (mostly d) and 17% on O1 (mostly p), and 5% on the half of the atoms that is furthest from the defect.", "bonds_and_near_distances_that_change_most_Å_from_+3_to_+2": ["O1–C1 1.558 → 2.534", "In5–O1 2.822 → 2.243", "In3–C1 2.753 → 2.318", "O1–In4 2.482 → 2.264", "In2–C1 2.417 → 2.264", "In6–O3 2.548 → 2.434"], "columns": "atom | place at x = 0, in Å from the defect's middle | move to x = 1, in Å | moments at x = 0 and 1, in μB | Bader charges likewise", "nearest_atoms": ["W1 | 0.44 -0.35 0.75 | -0.04 0.13 -0.13 | 0.00 0.09 | 2.75 2.86", "C1 | -0.44 0.35 -0.75 | -0.53 0.05 0.15 | 0.00 0.50 | -0.67 -1.18", "O1 | 1.03 0.83 -0.94 | 0.45 0.19 0.15 | 0.00 0.12 | -1.12 -1.27", "O2 | -0.61 -1.65 1.47 | 0.04 0.06 -0.07 | 0.00 0.06 | -1.22 -1.22", "O3 | 1.56 -1.60 -0.15 | -0.12 0.04 -0.09 | 0.00 0.00 | -1.25 -1.25", "O4 | 1.89 0.56 1.67 | -0.06 -0.03 0.05 | 0.00 0.00 | -1.26 -1.26", "O5 | -0.70 0.93 2.03 | 0.01 0.01 0.02 | 0.00 0.01 | -1.32 -1.31", "In1 | -0.03 2.25 -2.16 | 0.10 -0.13 0.14 | 0.00 0.05 | 1.95 1.92", "In2 | -2.06 -0.48 -2.34 | -0.06 -0.02 0.01 | 0.00 0.02 | 1.91 1.89", "In3 | -2.08 2.10 0.61 | -0.05 -0.04 -0.08 | 0.00 0.02 | 1.93 1.89", "In4 | 2.96 -0.55 -1.67 | 0.00 0.09 0.02 | 0.00 0.00 | 1.97 1.98", "In5 | 2.98 2.15 0.62 | -0.05 -0.04 -0.09 | 0.00 0.01 | 1.96 1.98", "In6 | 0.70 -3.08 -2.04 | 0.00 0.04 0.01 | 0.00 0.00 | 1.97 1.98"]}, "curves_in_HSE06": {"columns": "x | Q in u½Å | the cell's energy in eV above its own minimum, of C_O–W_In(+3) | of C_O–W_In(+2). Brackets mark a point that the curve leaves out, as one charge's electrons are changing their state there or before it, and a dash one that wasn't obtained.", "points": ["-0.47 | -2.50 | 2.701 | (3.856)", "-0.38 | -2.06 | 1.473 | (2.630)", "-0.28 | -1.52 | 0.619 | (1.778)", "-0.24 | -1.27 | 0.385 | (1.544)", "0.00 | 0.00 | 0.000 | (1.158)", "0.20 | 1.07 | 0.119 | (1.257)", "0.40 | 2.15 | 0.356 | 1.082", "0.60 | 3.22 | 0.624 | 0.520", "0.80 | 4.30 | 0.903 | 0.135", "1.00 | 5.37 | 1.224 | 0.000", "1.21 | 6.48 | 1.677 | 0.158", "1.40 | 7.50 | 2.312 | 0.627", "1.58 | 8.47 | 3.213 | 1.437", "1.75 | 9.39 | (4.478) | 2.647"]}, "host_crystal": {"primitive_cell_Å": ["5.0785 5.0785 5.0785", "5.0785 -5.0785 -5.0785", "-5.0785 5.0785 -5.0785"], "supercell_matrix": [[-1, 1, 0], [-1, -1, -2], [-1, -2, -1]], "nearest_image_Å": 14.4, "means_over_directions_in_r²SCAN": {"optical_permittivity": 4.31, "static_permittivity": 10.5, "mean_longitudinal_optical_phonon_meV": 70}, "masses_of_one_band_and_valley_in_HSE06": {"electron": {"density_of_states": 0.22, "harmonic_mean": 0.22}, "hole": {"density_of_states": 5.0, "harmonic_mean": 4.4}}}, "notes_on_the_results": {"notes_with_values_in_HSE06_unless_they_name_another_method": ["This C_O–W_In(+3) lies 0.79 eV above the lowest that was found at that charge, and so is metastable. The level between the two charges' lowest states is at 2.16 eV from the valence band's edge.", "At the other charge's structure C_O–W_In(+3) has a lower electronic state than the one whose values are given: by 0.11 eV in HSE06 (net spin 0 μB), 0.23 eV in DD-r²SCAN (net spin 0 μB), 0.16 eV in HISS (net spin 0 μB) and 0.15 eV in r²SCAN (net spin 2 μB).", "C_O–W_In(+2) is never the lowest charge (a negative U), by at least 0.35 eV: +3 and +1 are equal at 1.81 eV from the valence band's edge."]}, "run_times": ["HSE06 relaxation and search for lower electronic states in our DFT code, 4 runs (160 atoms): 33 to 48 s each on one H100.", "HSE06 in our DFT code: both charges' relaxations, the points of both curves, and the searches for lower electronic states (160 atoms): 279 s on one H100.", "HSE06 relaxation of the perfect supercell, and band edges in the primitive cell, in our DFT code (160 atoms): 18 s on one H200.", "HSE06 electron–phonon couplings with the band edges in our DFT code (160 atoms): 170 s on one H100.", "DD-r²SCAN in our DFT code: both charges' relaxations, the points of both curves, and the searches for lower electronic states (160 atoms): 391 s on one H100.", "DD-r²SCAN relaxation of the perfect supercell, and band edges in the primitive cell, in our DFT code (160 atoms): 17 s on one H100.", "HISS in our DFT code: both charges' relaxations, the points of both curves, and the searches for lower electronic states (160 atoms): 438 s on one H100.", "HISS relaxation of the perfect supercell, and band edges in the primitive cell, in our DFT code (160 atoms): 38 s on one H200.", "r²SCAN in our DFT code: both charges' relaxations, the points of both curves, and the searches for lower electronic states (160 atoms): 1,360 s on 32 vCPUs (Intel Xeon 6975P-C).", "r²SCAN relaxation of the perfect supercell, and band edges in the primitive cell, in our DFT code (160 atoms): 28 s on 32 vCPUs (AMD EPYC)."]}